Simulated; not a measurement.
{"formula": "Cs2AuHgCl", "space_group": "P4/nmm", "property": "electric field gradients and quadrupole couplings", "method": {"name": "r²SCAN+rVV10", "program": "dft", "known_error": "These runs use's own PAW data, which differ from the ground state's."}, "notes": ["The gradients are for atoms at rest. Vzz is the tensor's principal value of largest size. A coupling is the size of eQVzz/h, for the isotope's tabulated quadrupole moment Q (Stone, IAEA, INDC(NDS)-0833, 2021). A site's number counts its element's sites in the structure's order.", "Spin–orbit coupling is left out, which can move the gradients at and beside Au and Hg. In our tests it moved some heavy elements' by next to nothing, and Bi's in Bi₂Se₃ by over half.", "We haven't compared a gradient at Hg with measurement, so the known error doesn't cover it.", "The remaining notes are on the crystal's structure and ground state.", "Without spin–orbit coupling, a narrow gap in r²SCAN+rVV10 of a compound of Sb, Te, Hg or Tl can be too wide as well as too narrow.", "With spin–orbit coupling a gap in r²SCAN+rVV10 is usually too narrow, so it needn't be nearer the real one than the gap without."], "structure": {"origin_choice": 2, "cell": {"a": 4.909, "c": 15.456}, "sites": [["Cs", "2c", 0.25, 0.25, 0.1807], ["Cs", "2c", 0.25, 0.25, 0.6201], ["Au", "2c", 0.25, 0.25, 0.8869], ["Hg", "2a", 0.75, 0.25, 0], ["Cl", "2c", 0.25, 0.25, 0.3992]], "relaxed_in": "r²SCAN+rVV10", "starting_structure": "a calculated one from the Alexandria database"}, "values": {"sites": {"Cs1": {"Vzz_1e21_V_per_m2": -2.11, "asymmetry": 0.0, "isotope": "133Cs", "quadrupole_coupling_size_MHz": 0.175, "highest_NQR_line_MHz": 0.038}, "Cs2": {"Vzz_1e21_V_per_m2": 1.06, "asymmetry": 0.0, "isotope": "133Cs", "quadrupole_coupling_size_MHz": 0.088, "highest_NQR_line_MHz": 0.019}, "Au": {"Vzz_1e21_V_per_m2": -4.15, "asymmetry": 0.0, "Vzz_axis": "along c", "isotope": "197Au", "quadrupole_coupling_size_MHz": 54.9, "highest_NQR_line_MHz": 27.4}, "Hg": {"Vzz_1e21_V_per_m2": 0.89, "asymmetry": 0.0, "isotope": "201Hg", "quadrupole_coupling_size_MHz": 8.37, "highest_NQR_line_MHz": 4.19}, "Cl": {"Vzz_1e21_V_per_m2": -0.5, "asymmetry": 0.0, "isotope": "35Cl", "quadrupole_coupling_size_MHz": 0.987, "highest_NQR_line_MHz": 0.494}}}, "ground_state": {"method": "r²SCAN+rVV10", "program": "dft", "energy_above_hull_meV_per_atom": 51, "magnetic_order": "none"}, "notes_on_the_results": {"notes": ["By Löwdin's projections in the DFT code, Au's d orbitals hold 9.81 electrons, and dxy + dx²−y² − (dxz + dyz)/2 − dz² is −0.01, with z along the axis of Vzz. These counts move charge from anions to cations, so they compare only between sites with like neighbours, and to about 0.03 electron. A positive imbalance makes Vzz more positive, but uneven p orbitals, which aren't counted, often outweigh it.", "The gradient at Au is less sure than the known error says. Those of linear gold(I) were 11 to 38% too small, and those of square-planar gold(III) up to 1.9 mm/s off, most of all where the measured one is near zero."]}, "run_times": {"this_property": ["r²SCAN+rVV10 single point with electric field gradients (10 atoms, 128 k-points): 26 s on 4 vCPUs (Intel Xeon).", "r²SCAN+rVV10 single point (10 atoms, 128 k-points): 37 s on 4 vCPUs (Intel Xeon).", "Together these used 4.2 vCPU-minutes."]}}